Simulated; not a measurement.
{"formula": "TeSe2", "space_group": "C2/m", "property": "surface energy and band edges", "of": {"face": "(1 1 1)", "termination": "half a plane of TeSe2, with TeSe2 at 2.74 Å beneath it as cut"}, "method": {"name": "r²SCAN+rVV10 on a slab, with HSE06 for the band edges that are marked so", "program": "dft", "known_error": "In our tests on ten faces, ionisation energies were on average 0.4 eV off in HSE06 and 0.8 in r²SCAN, and up to 1.1 and 1.7 too low (MgO), and seven faces' affinities 0.3 and 0.4 eV off on average, and up to 0.9 and 1.2; the surface energy is untested."}, "notes": ["Layers, chains or molecules can stay where the learned potential left them, with forces under the limit, so the outer atoms' moves are unsure.", "The cut leaves half of one plane on each side, and a face that ends in a whole plane can have very different values.", "The cut breaks 5.7 Te–Se (2.82 Å) bonds per nm², for the two new faces together.", "The slab is bare and stoichiometric. A learned potential (PET-OMat) chose its cut and starting positions, from which r²SCAN+rVV10 relaxed it, with its middle held. A reconstruction may have been missed.", "The values leave out spin–orbit coupling.", "The remaining notes are on the crystal's structure and ground state.", "Without spin–orbit coupling, a narrow gap in r²SCAN+rVV10 of a compound of Sb, Te, Hg or Tl can be too wide as well as too narrow."], "structure": {"cell": {"a": 10.18, "b": 3.925, "c": 5.105, "beta": 109.18}, "sites": [["Te", "2a", 0, 0, 0], ["Se", "4i", 0.4044, 0, 0.5841]], "relaxed_in": "r²SCAN+rVV10", "starting_structure": "a calculated one from the Alexandria database", "slab": {"atoms": 48, "thickness_A": 21.9, "surface_cell": {"a": 6.44, "b": 10.91, "gamma": 91.4}}}, "values": {"surface_energy_J_per_m2": 0.27, "ionisation_energy_eV": 5.03, "electron_affinity_eV": 4.21, "ionisation_energy_hse06_eV": 5.2, "electron_affinity_hse06_eV": 4.03, "gap_at_face_eV": 0.82, "tensile_surface_stress_averaged_over_directions_N_per_m": -0.2, "outer_atoms_move_out_from_slab_middle_A": {"Se": {"least": -0.01, "greatest": 0.18}, "Te": 0.03}}, "ground_state": {"method": "r²SCAN+rVV10", "program": "dft", "energy_above_hull_meV_per_atom": 58, "magnetic_order": "none"}, "notes_on_the_results": {"notes": ["Another cut of this face gives 0.25 J/m².", "The remaining notes are on the crystal's structure and ground state.", "The crystal lies 58 meV per atom above another structure of this formula, one from the Materials Project in space group C2, whose strongest bonds, judged by their lengths, form chains."]}, "run_times": {"this_property": ["The learned potential PET-OMat, first guess at the structure, which DFT may not use (3 atoms): 10 s on 4 vCPUs (Intel Xeon).", "The learned potential PET-OMat, screening and relaxations of candidate slabs, 3 runs (at most 128 atoms): from 30 s (1 face) to 72 s (12 faces) on 16 vCPUs, summing to 2.3 min.", "r²SCAN+rVV10 relaxation in a fixed cell, 8 runs (cell with vacuum): from 7 s (9 atoms, 30 k-points, 4 steps) to 96 s (48 atoms, 12 k-points, 8 steps) on 16 vCPUs (AMD EPYC), summing to 5.9 min.", "r²SCAN+rVV10 single point, 7 runs: from 10 s (3 atoms, 336 k-points) to 27 s (18 atoms, 9 k-points, cell with vacuum) on 4 vCPUs, summing to 2.0 min.", "r²SCAN+rVV10 single point, 9 runs (cell with vacuum): from 9 s (15 atoms, 48 k-points) to 42 s (48 atoms, 15 k-points) on 16 vCPUs (AMD EPYC), summing to 3.2 min.", "r²SCAN+rVV10 single point with band energies, 4 runs (cell with vacuum): from 17 s (15 atoms, 48 k-points, bands at 33 k-points) to 72 s (48 atoms, 15 k-points, bands at 17 k-points) on 16 vCPUs (AMD EPYC), summing to 3.0 min.", "r²SCAN+rVV10 single point with band energies (3 atoms, 243 k-points, bands at 1 k-point): 8 s on 4 vCPUs (AMD EPYC).", "HSE06 single point with band energies (3 atoms, 243 k-points, bands at 8 k-points): 16 s on 16 vCPUs (AMD EPYC).", "HSE06 single point, 4 runs (cell with vacuum): from 19 s (9 atoms, 20 k-points) to 2.8 min (36 atoms, 6 k-points) on 16 vCPUs (AMD EPYC), summing to 4.4 min.", "Together these used 5.2 vCPU-hours.", "These runs were for 4 cuts of its faces together."]}}